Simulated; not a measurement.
{"formula": "Fe2P2O7", "space_group": "P2_1/c", "property": "effective masses", "method": {"name": "r²SCAN+U without spin–orbit coupling or phonons, as the bare bands' conductivity masses, averaged over each edge's carriers at 300 K", "program": "The DFT code and BoltzTraP2 26.3.1"}, "notes": ["A carrier's mass is the harmonic mean over directions.", "The distance to the next band is the least at one k-point, among the states within 0.1 eV of the edge.", "The moments are held in their order, which a real crystal may have lost at 300 K. Another order, even of nearly the same energy, can halve or double a heavy mass.", "Values are capped at 50 mₑ. A heavier mass is only rough, and the interpolation's noise can make it far too light.", "These masses can depend strongly on the U, and with the same U two codes differed by a quarter in one of our tests. Real carriers in such a crystal may hop as small polarons, which are left out.", "The remaining notes are on the crystal's structure and ground state.", "In our tests on oxides, the gap in r²SCAN with a U missed measured ones by 0.5 eV on average, and was about as often too wide as too narrow.", "r²SCAN+U can choose the wrong magnetic order, or give one to a crystal that really has none."], "caution": "Some of these results are doubtful; see the notes after them.", "values": {"electron_mass_mₑ": 16, "electron_masses_by_direction_mₑ": {"at 16° from the normal to the bc plane": 12, "at 16° from c": 19, "along b": 21}, "electron_density_of_states_mass_mₑ": 5.1, "effective_density_of_conduction_states_at_300_K_per_cm3": 2.9e+20, "distance_to_the_next_conduction_band_of_its_spin_eV": 0.0, "hole_mass_mₑ": "over 50", "hole_masses_by_direction_mₑ": {"along b": 20, "at 13° from the normal to the bc plane": "over 50", "at 13° from c": "over 50"}, "hole_density_of_states_mass_mₑ": 20, "effective_density_of_valence_states_at_300_K_per_cm3": 2.2e+21, "distance_to_the_next_valence_band_of_its_spin_eV": 0.0}, "structure": {"cell": {"a": 7.116, "b": 8.516, "c": 9.009, "beta": 114.23}, "sites": [["Fe", "4e", 0.2052, 0.0578, 0.3257], ["Fe", "4e", 0.2653, 0.0696, 0.8898], ["P", "4e", 0.029, 0.7246, 0.9683], ["P", "4e", 0.4402, 0.7339, 0.2599], ["O", "4e", 0.0196, 0.0927, 0.6568], ["O", "4e", 0.0506, 0.6164, 0.3994], ["O", "4e", 0.1241, 0.2303, 0.4525], ["O", "4e", 0.2446, 0.6714, 0.1045], ["O", "4e", 0.3884, 0.2427, 0.2989], ["O", "4e", 0.3887, 0.6106, 0.8133], ["O", "4e", 0.4795, 0.6033, 0.3853]], "relaxed_in": "r²SCAN+U (U = 2.5 eV on Fe)", "starting_structure": "a measured one from the Crystallography Open Database"}, "ground_state": {"method": "r²SCAN+U", "program": "dft", "energy_above_hull_meV_per_atom": 0, "magnetic_order": "antiferromagnetic"}, "notes_on_the_results": {"notes": ["Holes: 19.7 mₑ along b, 610 at 13° from the normal to the bc plane and 11000 at 13° from c, with a harmonic mean of 57. Their density-of-states mass, with all bands and valleys, is 19.6 mₑ. Two bands of one spin meet at the edge, to within 5 meV.", "The magnetic cell is twice as large as the crystal's primitive cell. That folds the bands, so the next band can be the same one, brought from another wavevector.", "The remaining notes are on the crystal's structure and ground state.", "The crystal's relaxation moved far from the starting structure."], "on_the_method": {"known_error": "We have no test on magnets or on bands as narrow as its electrons' and holes', whose masses depend strongly on the functional and the U, and whose real carriers often hop as small polarons."}}, "run_times": {"this_property": ["r²SCAN+U single point with band energies, 7 runs (88 atoms, 48 k-points, spin-polarised): from 70 s (bands at 5 k-points) to 8.5 min (bands at 160 k-points) on 16 vCPUs (AMD EPYC), summing to 38 min.", "BoltzTraP2, band interpolation and Boltzmann transport (88 atoms, 56 bands, 36 irreducible k-points): 6 s on 4 vCPUs (AMD EPYC).", "Together these used 10 vCPU-hours."]}}